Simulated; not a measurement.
{"formula": "YAl7N8", "space_group": "Cm", "property": "point defect", "of": {"defect": "interstitial N"}, "method": {"name": "HSE06 supercell at one k-point, with the atoms held where r²SCAN left them after a search in PBEsol, and corrected for its size", "program": "VASP 6.6.1, with our DFT code for the band gap and the permittivities, and pydefect 0.10.1 for the correction", "known_error": "This sort of defect wasn't checked systematically, but donors' levels deeper than 0.1 eV were 0.3 eV from measured ones on average, and anion vacancies' 0.5 eV."}, "notes": ["Charges from +3 to −3 were calculated, in a supercell of 64 atoms whose images lie 9.8 Å apart. There, at one mean-value k-point, away from Γ, VASP relaxed 24 defect structures with PBEsol, and then, with r²SCAN, the best at each charge that the defect held. A relaxation stops, often at its first step in the second functional, once it is predicted to gain under 4 meV more in the first or 8 meV in the second, and that gain is counted. One that runs out of steps may have up to 50 meV left. The size correction (after Kumagai and Oba) uses a static permittivity of 8.8 to 10.2 by axis.", "Each charge's spin was chosen in PBEsol, at a k-point that splits degenerate levels, so a higher one may be the true one. Only its likeliest places were calculated, so a lower one may have been missed. Only the nearest neighbours are listed, so longer bonds may be left out.", "The remaining notes are on the crystal's structure and ground state.", "The gap in r²SCAN is typically 20 to 30% too narrow, by our tests."], "caution": "Some of these results are doubtful; see the notes after them.", "values": {"host_band_gap_eV": 4.53, "stable_charges": null, "transition_levels": [{"charges": "+3/+2", "above_valence_band_eV": 0.28, "below_conduction_band_eV": 4.25}, {"charges": "+2/0", "above_valence_band_eV": null, "below_conduction_band_eV": null}, {"charges": "0/-1", "above_valence_band_eV": 2.37, "below_conduction_band_eV": 2.16}, {"charges": "-1/-3", "above_valence_band_eV": 4.34, "below_conduction_band_eV": 0.18}]}, "structure": {"cell": {"a": 10.182, "b": 6.377, "c": 7.505, "beta": 132.21}, "sites": [["Y", "2a", 0, 0, 0], ["Al", "2a", 0.0957, 0, 0.6747], ["Al", "2a", 0.5066, 0, 0.017], ["Al", "2a", 0.5782, 0, 0.6701], ["Al", "4b", 0.2526, 0.2555, 0.5069], ["Al", "4b", 0.3453, 0.2474, 0.1841], ["N", "2a", 0.219, 0, 0.0078], ["N", "2a", 0.285, 0, 0.6752], ["N", "2a", 0.7011, 0, 0.0124], ["N", "2a", 0.7467, 0, 0.6391], ["N", "4b", 0.0348, 0.2706, 0.1953], ["N", "4b", 0.4445, 0.2547, 0.5126]], "relaxed_in": "r²SCAN", "starting_structure": "an ordered model of a disordered alloy, made by putting other elements into a structure from the Materials Project or the Crystallography Open Database and relaxing it with the learned potential PET-OMat"}, "ground_state": {"method": "r²SCAN", "program": "our DFT code", "energy_above_hull_meV_per_atom": 152, "magnetic_order": "none"}, "notes_on_the_results": {"notes": ["VASP then ran HSE06 on seven of the defect's structures and on the perfect cell, with the atoms held. Those are the states that were stable in r²SCAN or might become so, and the hybrid hasn't tested any other charge. The valence-band top is the perfect cell's highest level, moved by r²SCAN's step from its k-point to the true top, and the gap of 4.5 eV is HSE06's by our DFT code.", "The study in r²SCAN has these doubts. The closed shell at a charge of +1 came out unstable beside a stable open one, from whose structure it wasn't started. So a lower form or spin of it may have been missed, and its energy and levels aren't settled. The hybrid ran only on its structures, so a level beside a charge of +1 isn't settled here either.", "As the Fermi level rises through the gap, the defect's charge seems to go from +3 to +2, then 0, then −1, then −3. (+3/+2) lies 0.28 eV above the valence-band top and 4.25 eV below the conduction-band bottom. (+2/0) isn't settled, and came out 1.26 eV above the valence-band top and 3.27 eV below the conduction-band bottom. It takes more than one electron at once, but there the charge +1 lies 0.08 eV higher, so near that a negative U isn't shown. (0/−1) lies 2.37 eV above the valence-band top and 2.16 eV below the conduction-band bottom. (−1/−3) lies 4.34 eV above the valence-band top and 0.18 eV below the conduction-band bottom. It takes more than one electron at once (negative U), and there the charge −2 lies 1.07 eV higher.", "Counting from the valence-band top, the study from r²SCAN's energies, in the same gap, has (+3/+2) at 0.05 eV; (+2/0) at 1.32 eV; (0/−1) at 2.46 eV; (−1/−3) at 4.37 eV. Not all of that study's levels are settled.", "At a charge of −3, it has 5 Al at 1.94 to 2.15 Å, 1 Y at 2.23 Å and 2 N at 2.34 Å, and one Al atom has moved 0.8 Å towards it. At a charge of −1, it has 1 N at 1.54 Å and 2 Al at 1.82 to 1.87 Å. At a charge of 0, with one unpaired electron and 66% of the atoms' spin on one N, it has 1 N at 1.43 Å. At a charge of +2, with one unpaired electron and 61% of the atoms' spin on one N, it has 1 N at 1.20 Å, and one Al atom has moved 0.8 Å away from it. At a charge of +3, it has 3 N at 1.46 Å.", "At a charge of +1, HSE06 leaves a force of 2.0 eV/Å, net of any in the perfect cell, on an atom of a localised state that misses being stable by 0.08 eV, so that state might gain up to some tenths of an eV by relaxing.", "That near the valence-band top, and at so high a charge, (+3/+2) may not lie in the gap at all, given the error of the correction for the cell's size. That near the conduction-band bottom, and at so high a charge, (−1/−3) may not lie in the gap at all, given the error of the correction for the cell's size.", "In the study in r²SCAN, the last hole at a charge of +3 is bound hardly more deeply, if at all, than one that traps itself in the perfect crystal, which gains 0.49 eV with its self-interaction avoided. So it may belong or pass to the host, and that charge may not be stable. HSE06 often makes so wide a gap too narrow, by a few tenths of an eV or, in the widest, by over 2 eV, so levels may lie further from one edge or both than is given, and one just inside the true gap may be missed."]}, "run_times": {"this_property": ["Our DFT code, r²SCAN single point (16 atoms, 45 k-points): 6 s on 4 vCPUs (AMD EPYC).", "Our DFT code, HSE06 single point with band energies (16 atoms, 3×3×3 k-mesh, bands at 1 k-point): 25 s on 16 vCPUs (AMD EPYC).", "Our DFT code, r²SCAN single point with band energies (16 atoms, 108 k-points, bands at 4 k-points): 12 s on 4 vCPUs (AMD EPYC).", "Our DFT code, r²SCAN DFPT Γ-point phonons, permittivity and Born charges with their ground state (16 atoms, 45 k-points, 45-point k-mesh for the density and further k-points of its own for the field's response): 26 s on 16 vCPUs (AMD EPYC).", "pydefect, finite-size charge corrections, 35 runs: 2 to 3 s each on 4 vCPUs (AMD EPYC), summing to 82 s.", "Its runs, timed or not, include those on the perfect crystal, and the semilocal search for the defect's structures."]}}